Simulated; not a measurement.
{"formula": "Rh2O3", "space_group": "R-3c", "property": "an insulator's gap by self-consistent GW, the same whatever the starting functional", "method": {"name": "QSGW, starting from the crystal as relaxed in r²SCAN", "program": "VASP 6.6.1; our DFT code", "as_run": ["QSGW, by VASP on top of our DFT code's G₀W₀, on the structure that r²SCAN relaxed in our DFT code, without spin–orbit coupling or phonons. Starting from HSE06, the levels and orbitals are iterated in both G and the screening."], "by_quantity": ["band gap, least direct gap: QSGW"], "in_general": "Quasiparticle self-consistent GW iterates the levels and orbitals until they reproduce themselves, so it doesn't depend on the starting functional. Its screening lacks the attraction between electrons and holes and is too weak, so its gaps were 0.55 eV wider than measured ones on average over 154 crystals (Großmann and colleagues, 2025). Spin–orbit coupling and phonons, which both narrow gaps, are left out. Our DFT code calculates the first step and VASP the further cycles. Our own scripts extrapolate the first step in plane waves and k-points, add the cycles' change, corrected for their coarse mesh, and interpolate onto denser bands."}, "notes": ["QSGW, by VASP on top of our DFT code's G₀W₀, on the structure that r²SCAN relaxed in our DFT code, without spin–orbit coupling or phonons. Starting from HSE06, the levels and orbitals are iterated in both G and the screening."], "structure": {"cell": {"a": 5.139, "c": 13.879}, "sites": [["Rh", "12c", 0, 0, 0.151], ["O", "18e", 0.2998, 0, 0.25]], "relaxed_in": "r²SCAN", "starting_structure": "a calculated one from the Materials Project"}, "values": {"band_gap_by_QSGW_in_eV": 2.45, "least_direct_gap_by_QSGW_in_eV": 2.6}, "notes_on_the_results": {"notes": ["Band gap by QSGW: 2.45 eV, indirect, from Γ to the zone-boundary point k = (0, 0.5, 1). The least direct gap is 2.60 eV, at a point near k = (0, 0.27, 0.36). Here k is in the reciprocal axes of the conventional cell.", "Between the two edge states HSE06 gives a gap of 2.53 eV, one step of GW from it gives 2.56 and QSGW gives 2.45."], "on_the_method": {"caveats": ["The numerical error is about ±0.19 eV, its largest part from the wide broadening with which the cycles were run."], "uncertainty_of_the_calculation": {"band gap": "0.19 eV"}}}, "run_times": {"this_calculation": ["Our DFT code, G₀W₀@HSE06 quasiparticle energies with their ground state (10 atoms, 4×4×4 k-mesh, 292 bands, 100 eV screening cutoff): 5.6 min on 4 vCPUs (Intel Xeon).", "Our DFT code, G₀W₀@HSE06 quasiparticle energies with their ground state (10 atoms, 128 k-points, 292 bands, 100 eV screening cutoff): 3.9 min on 16 vCPUs (AMD EPYC).", "Our DFT code, G₀W₀@r²SCAN quasiparticle energies with their ground state, 4 runs (10 atoms, 4 k-points): from 6 s (292 bands, 100 eV screening cutoff) to 17 min (1,974 bands, 400 eV screening cutoff) on 4 vCPUs (Intel Xeon), summing to 20 min.", "Our DFT code, r²SCAN single point with band energies (10 atoms, 6×6×6 k-mesh, bands at 21 k-points): 6 s on 4 vCPUs (Intel Xeon)."]}}